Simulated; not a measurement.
{"formula": "La5Al4Br4", "space_group": "I4/mcm", "property": "electric field gradients and quadrupole couplings", "method": {"name": "r²SCAN+rVV10", "program": "dft", "known_error": "In our tests on 74 crystals, 83 quadrupole couplings of various elements lay typically 10% from the measured ones, and within 25% four times in five, though small ones can be far off."}, "notes": ["The gradients are for atoms at rest. Vzz is the tensor's principal value of largest size. A coupling is the size of eQVzz/h, for the isotope's tabulated quadrupole moment Q (Stone, IAEA, INDC(NDS)-0833, 2021). A site's number counts its element's sites in the structure's order."], "caution": "Some of these results are doubtful; see the notes after them.", "values": {"sites": {"La1": {"Vzz_1e21_V_per_m2": 13.7, "asymmetry": 0.0, "isotope": "139La", "quadrupole_coupling_size_MHz": 68.1, "highest_NQR_line_MHz": 14.6}, "La2": {"Vzz_1e21_V_per_m2": -4.74, "asymmetry": 0.01, "isotope": "139La", "quadrupole_coupling_size_MHz": 23.6, "highest_NQR_line_MHz": 5.06}, "Al": {"Vzz_1e21_V_per_m2": 1.58, "asymmetry": 0.0, "isotope": "27Al", "quadrupole_coupling_size_MHz": 5.61, "highest_NQR_line_MHz": 1.68}, "Br1": {"Vzz_1e21_V_per_m2": -6.73, "asymmetry": 0.0, "Vzz_axis": "along c (towards a neighbouring La)", "isotope": "79Br", "quadrupole_coupling_size_MHz": 50.2, "highest_NQR_line_MHz": 25.1}, "Br2": {"Vzz_1e21_V_per_m2": 6.53, "asymmetry": 0.91, "Vzz_axis": "along c", "isotope": "79Br", "quadrupole_coupling_size_MHz": 48.7, "highest_NQR_line_MHz": 27.5}}}, "structure": {"cell": {"a": 8.298, "c": 20.069}, "sites": [["La", "4a", 0, 0, 0.25], ["La", "16l", 0.1615, 0.6615, 0.1132], ["Al", "16l", 0.1422, 0.6422, 0.2799], ["Br", "8f", 0, 0, 0.0924], ["Br", "8h", 0.3566, 0.8566, 0]], "relaxed_in": "r²SCAN+rVV10", "starting_structure": "a measured one from the Crystallography Open Database"}, "ground_state": {"method": "r²SCAN+rVV10", "program": "dft", "energy_above_hull_meV_per_atom": 0, "magnetic_order": "none"}, "notes_on_the_results": {"notes": ["By Löwdin's projections, Br1's p orbital along the axis of Vzz holds 1.80 electrons, and the two across it 1.73 each on average; Br2's p orbital along the axis of Vzz holds 1.73 electrons, and the two across it 1.80 each on average. These counts move charge from anions to cations, so they compare only between sites with like neighbours, and to about 0.03 electron. In our tests an imbalance of under 0.2 electron followed the gradient poorly.", "At La1, La2 and Al, a coarser mesh of k-points may change the gradient by up to a quarter, or by 0.04 × 10²¹ V/m² where it is small.", "Where the asymmetry is near 1, Vzz's sign and axis say little."]}, "run_times": {"this_property": ["r²SCAN+rVV10 single point with electric field gradients, 2 runs (26 atoms): 18 s (147 k-points) and 19 s (75 k-points) on 16 vCPUs (AMD EPYC).", "r²SCAN+rVV10 single point (26 atoms, 147 k-points): 35 s on 16 vCPUs (AMD EPYC).", "Together these used 19 vCPU-minutes."]}}